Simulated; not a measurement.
{"formula": "K2NiCrSe4", "space_group": "Fddd", "property": "band gap", "method": {"name": "HSE06, without phonons or spin–orbit coupling", "program": "The DFT code, with its own PAW data", "known_error": "In our tests on 44 magnetic insulators of 3d metals, HSE06 missed the measured gap, mostly an edge of absorption, by 0.7 eV on average, and was usually too wide."}, "notes": ["HSE06 can open a false gap in a magnetic chalcogenide, pnictide or intermetallic compound of V, Cr, Fe, Co or Ni that is really a metal, or make a real gap far too wide: in one of our tests three times the measured one.", "The remaining notes are on the crystal's structure and ground state.", "Without a U, r²SCAN+rVV10 can turn an insulating sulfide or selenide with moments into a metal, as r²SCAN did GaV₄S₈ in our tests, though most such metals had no gap in HSE06 either.", "r²SCAN+rVV10 can give a metal moments that are too large, or that the real one lacks, and can choose the wrong order."], "structure": {"origin_choice": 2, "cell": {"a": 5.497, "b": 12.892, "c": 23.324}, "sites": [["K", "16g", 0.125, 0.125, 0.4454], ["Ni", "8a", 0.125, 0.125, 0.125], ["Cr", "8b", 0.125, 0.125, 0.625], ["Se", "32h", 0.1188, 0.2731, 0.9315]], "relaxed_in": "r²SCAN+rVV10", "starting_structure": "a calculated one from the Alexandria database"}, "values": {"band_gap_eV": 0.69, "gap_type": null, "least_direct_gap_eV": null}, "ground_state": {"method": "r²SCAN+rVV10", "program": "dft", "energy_above_hull_meV_per_atom": 99, "band_gap_eV": 0.0, "magnetic_order": "ferrimagnetic", "kind_of_order_is_decided_in_this_method": false}, "notes_on_the_results": {"notes": ["The band edges were sought over the whole zone, but the least direct gap wasn't.", "HSE06's state is the lowest that the DFT code found in a search among other orbitals, spin states and valences, in the ground state's cell and magnetic order.", "It lies 20 meV per atom below the state that HSE06 reaches without a search, which has a gap of 0.40 eV.", "Its electrons have less symmetry than the structure, which wasn't relaxed in that state.", "A distortion would probably widen the gap.", "The search can miss a lower state, and doesn't try orders of the charges or orbitals that need a larger cell.", "The gap is from a k-mesh of 75 points, and changes by under 1% on one of 196.", "The structure was relaxed as a metal's, since r²SCAN+rVV10 leaves it no gap."]}, "run_times": {"this_property": ["HSE06 single point (16 atoms, 75 k-points, spin-polarised): 3.0 min on 16 vCPUs (Intel Xeon).", "HSE06 search for a lower state of the electrons (16 atoms, 75 k-points, spin-polarised): 78 min on 16 vCPUs (Intel Xeon).", "HSE06 single point with a search for the band edges (16 atoms, 75 k-points, spin-polarised): 2.9 min on 16 vCPUs (Intel Xeon).", "HSE06 single point with a search for the band edges, on a denser k-mesh (16 atoms, 196 k-points, spin-polarised): 9.8 min on 16 vCPUs (Intel Xeon).", "HSE06 single point, repeated for the band edges of the state without a search (16 atoms, 75 k-points, spin-polarised): 3.5 min on 16 vCPUs (Intel Xeon).", "HSE06 single point for the band edges of the state without a search (16 atoms, 75 k-points, spin-polarised): 3.0 min on 16 vCPUs (Intel Xeon).", "Together these used 27 vCPU-hours."]}}